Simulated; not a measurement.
{"formula": "In4Sn3O12", "space_group": "P1", "property": "surface energy and band edges", "of": {"face": "(0 1 -1)", "terminations": ["2 O, with O at 0.15 Å, O at 0.26 Å and O at 0.37 Å beneath it as cut", "O, with O at 0.13 Å and 3 O at 0.39 Å beneath it as cut"]}, "method": {"name": "r²SCAN on a slab, with HSE06 for the band edges that are marked so", "program": "dft", "known_error": "In our tests on ten faces, ionisation energies were on average 0.4 eV off in HSE06 and 0.8 in r²SCAN, and up to 1.1 and 1.7 too low (MgO), and seven faces' affinities 0.3 and 0.4 eV off on average, and up to 0.9 and 1.2; the surface energy is untested."}, "notes": ["The band edges are the crystal's own, and leave out the face's states in the gap, which either side may hold.", "The slab's two sides differ, so its energy and stress are their means, and any pair of numbers is in the order of the terminations.", "The slab is bare and stoichiometric. A learned potential (PET-OMat) chose its cut and starting positions, from which r²SCAN relaxed it, with its middle held. A reconstruction may have been missed.", "The values leave out spin–orbit coupling.", "The remaining notes are on the crystal's structure and ground state.", "The gap of an oxide of Zn, Cd, In or tetravalent Sn in r²SCAN is often half the real one."], "values": {"mean_surface_energy_J_per_m2": 1.08, "ionisation_energy_eV": [7.34, 7.28], "electron_affinity_eV": [5.54, 5.48], "ionisation_energy_hse06_eV": [8.05, 7.98], "electron_affinity_hse06_eV": [5.3, 5.22], "filled_surface_states_above_valence_top_eV": 0.54, "mean_tensile_surface_stress_averaged_over_directions_N_per_m": 3.7, "outer_atoms_move_out_from_slab_middle_A": [{"O": {"least": -0.07, "greatest": 0.04}}, {"O": -0.05}]}, "structure": {"cell": {"a": 6.214, "b": 6.28, "c": 12.418, "alpha": 99.69, "beta": 99.26, "gamma": 99.4}, "sites": [["In", "1a", 0, 0, 0], ["In", "1a", 0.0014, 0.0001, 0.5053], ["In", "1a", 0.0874, 0.2599, 0.2806], ["In", "1a", 0.2528, 0.5538, 0.0445], ["In", "1a", 0.5366, 0.1795, 0.6495], ["In", "1a", 0.7051, 0.4706, 0.9129], ["In", "1a", 0.7098, 0.4728, 0.4164], ["In", "1a", 0.79, 0.7312, 0.6952], ["Sn", "1a", 0.0821, 0.2639, 0.7804], ["Sn", "1a", 0.2546, 0.5438, 0.5466], ["Sn", "1a", 0.3961, 0.8681, 0.8461], ["Sn", "1a", 0.3989, 0.8659, 0.3477], ["Sn", "1a", 0.5314, 0.1893, 0.147], ["Sn", "1a", 0.7909, 0.7311, 0.1917], ["O", "1a", 0.0806, 0.9118, 0.2917], ["O", "1a", 0.0861, 0.9382, 0.8072], ["O", "1a", 0.2168, 0.2991, 0.6443], ["O", "1a", 0.2191, 0.2773, 0.1373], ["O", "1a", 0.2939, 0.5526, 0.8727], ["O", "1a", 0.2999, 0.5591, 0.3832], ["O", "1a", 0.3417, 0.9788, 0.5006], ["O", "1a", 0.3511, 0.9564, 0.01], ["O", "1a", 0.4379, 0.7722, 0.684], ["O", "1a", 0.4612, 0.7522, 0.1928], ["O", "1a", 0.4808, 0.1815, 0.8179], ["O", "1a", 0.4924, 0.1754, 0.3099], ["O", "1a", 0.5633, 0.452, 0.5561], ["O", "1a", 0.5738, 0.4406, 0.0571], ["O", "1a", 0.7076, 0.8056, 0.8861], ["O", "1a", 0.7156, 0.8106, 0.3901], ["O", "1a", 0.7977, 0.0399, 0.1412], ["O", "1a", 0.808, 0.4504, 0.2523], ["O", "1a", 0.8265, 0.0466, 0.6458], ["O", "1a", 0.8275, 0.4453, 0.7567], ["O", "1a", 0.9671, 0.6919, 0.0608], ["O", "1a", 0.9795, 0.2852, 0.9337], ["O", "1a", 0.9858, 0.6834, 0.5573], ["O", "1a", 0.9874, 0.2875, 0.4392]], "relaxed_in": "r²SCAN", "starting_structure": "a calculated one from the Materials Project", "slab": {"atoms": 114, "thickness_A": 17.7, "surface_cell": {"a": 6.21, "b": 12.94, "gamma": 76.5}}}, "ground_state": {"method": "r²SCAN", "program": "dft", "energy_above_hull_meV_per_atom": 39, "magnetic_order": "none"}, "notes_on_the_results": {"notes": ["The cut breaks 6.4 In–O (2.11 to 2.24 Å) and 6.4 Sn–O (2.04 to 2.13 Å) bonds per nm², besides 1.3 In–O (2.65 Å) contacts, for the two new faces together.", "Another cut of this face gives 1.06 J/m², as the mean of its two sides."]}, "run_times": {"this_property": ["The learned potential PET-OMat, first guess at the structure, which DFT may not use (38 atoms): 19 s on 4 vCPUs (AMD EPYC).", "The learned potential PET-OMat, screening and relaxations of candidate slabs, 7 runs: from 10 s (at most 128 atoms) to 15 min (at most 128 atoms, 12 faces) on 16 vCPUs, summing to 37 min.", "r²SCAN single point, 32 runs: from 14 s (38 atoms, 32 k-points) to 10 min (152 atoms, 45 k-points, cell with vacuum) on 16 vCPUs (AMD EPYC), summing to 78 min.", "r²SCAN single point (228 atoms, 27 k-points, cell with vacuum): 12 min on 32 vCPUs (AMD EPYC).", "r²SCAN relaxation in a fixed cell, 6 runs (cell with vacuum, 6 steps): from 37 s (76 atoms, 6 k-points) to 4.8 min (228 atoms, 4 k-points) on 16 vCPUs (AMD EPYC), summing to 13 min.", "r²SCAN single point with band energies, 5 runs: from 13 s (38 atoms, 18 k-points, bands at 1 k-point) to 12 min (228 atoms, 10 k-points, bands at 11 k-points, cell with vacuum) on 16 vCPUs (AMD EPYC), summing to 17 min.", "HSE06 single point with band energies (38 atoms, 24 k-points, bands at 2 k-points): 57 s on 32 vCPUs (AMD EPYC).", "HSE06 single point, 3 runs (cell with vacuum): from 46 s (76 atoms, 2 k-points) to 8.6 min (152 atoms, 3 k-points) on 16 vCPUs (AMD EPYC), summing to 10 min.", "Together these used 48 vCPU-hours.", "These runs were for 8 cuts of its faces together."]}}